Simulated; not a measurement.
{"series": "added H (1 for each (1×1) cell), on bare bcc (110) faces of the class: metal", "what_changes": "the material, and with it the slab's cell and thickness", "about": "These values are gathered from the members' own records, and the series may have further members that aren't given here. A pair of members is compared in the methods that have both. The methods disagree on it if two put it in opposite orders, each by more than any stated margin, and it's otherwise too close to tell if one is within that margin. Signs are counted likewise. A percentage is null where the mean size is within the margin. Agreement between methods doesn't show that they're right.", "quantities": [{"quantity": "the mean energy of 1/2 H₂(g) → H(surface), in eV", "methods_and_checks": ["r²SCAN+rVV10, on the lowest structures that a search on learned potentials and DFT's relaxations found. A mean or a change counts from the starting surface. RPBE and rev-vdW-DF2 are single points on the r²SCAN+rVV10 structures and lattice, and of those only rev-vdW-DF2 has dispersion. The cell keeps the untreated lattice, so a modified layer can be strained. Energies have no zero-point, thermal or spin–orbit terms, and none is a barrier. Against measurements, r²SCAN+rVV10 overbound atoms on metals by a mean 12% of their bonds (28% for halogens), where RPBE erred by 5%, and its shifts of levels were off by 38%. Both missed our marks."], "members": [{"member": "bare Mo(110), at 14.3 per nm²", "note": "The added atoms lie on the surface, and break none of its back bonds.", "r²SCAN+rVV10": -0.81, "RPBE": -0.57, "rev-vdW-DF2": -0.7}, {"member": "bare Nb(110), at 13.0 per nm²", "note": "The added atoms lie on the surface, and break none of its back bonds.", "r²SCAN+rVV10": -1.06, "RPBE": -0.8, "rev-vdW-DF2": -0.91}, {"member": "bare W(110), at 14.2 per nm²", "note": "The added atoms lie on the surface, and break none of its back bonds.", "r²SCAN+rVV10": -0.83, "RPBE": -0.58, "rev-vdW-DF2": -0.71}], "agreement": {"margin": 0.03, "all methods": {"on_each_member's_sign": {"agree": 3, "disagree": 0}, "on_each_pair's_order": {"agree": 2, "disagree": 0, "too_close_to_tell": 1}}, "RPBE against r²SCAN+rVV10": {"on_each_member's_sign": {"agree": 3, "disagree": 0}, "on_each_pair's_order": {"agree": 2, "disagree": 0, "too_close_to_tell": 1}, "mean_difference": 0.25, "mean_absolute_difference_as_percent_of_the_mean_size": 27.8, "mean_absolute_difference_in_changes_between_members_as_percent_of_their_mean_size": 8.0}, "rev-vdW-DF2 against r²SCAN+rVV10": {"on_each_member's_sign": {"agree": 3, "disagree": 0}, "on_each_pair's_order": {"agree": 2, "disagree": 0, "too_close_to_tell": 1}, "mean_difference": 0.127, "mean_absolute_difference_as_percent_of_the_mean_size": 14.1, "mean_absolute_difference_in_changes_between_members_as_percent_of_their_mean_size": 16.0}}}, {"quantity": "the change of the work function, in eV", "methods_and_checks": ["r²SCAN+rVV10, on the lowest structures that a search on learned potentials and DFT's relaxations found. A mean or a change counts from the starting surface. RPBE and rev-vdW-DF2 are single points on the r²SCAN+rVV10 structures and lattice, and of those only rev-vdW-DF2 has dispersion. The cell keeps the untreated lattice, so a modified layer can be strained. Energies have no zero-point, thermal or spin–orbit terms, and none is a barrier. Against measurements, r²SCAN+rVV10 overbound atoms on metals by a mean 12% of their bonds (28% for halogens), where RPBE erred by 5%, and its shifts of levels were off by 38%. Both missed our marks."], "members": [{"member": "bare Mo(110), at 14.3 per nm²", "r²SCAN+rVV10": 0.03, "RPBE": 0.12, "rev-vdW-DF2": 0.09}, {"member": "bare Nb(110), at 13.0 per nm²", "r²SCAN+rVV10": -0.18, "RPBE": -0.09, "rev-vdW-DF2": -0.06}, {"member": "bare W(110), at 14.2 per nm²", "r²SCAN+rVV10": -0.53, "RPBE": -0.41, "rev-vdW-DF2": -0.39}], "agreement": {"margin": 0.03, "all methods": {"on_each_member's_sign": {"agree": 2, "disagree": 0, "too_close_to_tell": 1}, "on_each_pair's_order": {"agree": 3, "disagree": 0}}, "RPBE against r²SCAN+rVV10": {"on_each_member's_sign": {"agree": 2, "disagree": 0, "too_close_to_tell": 1}, "on_each_pair's_order": {"agree": 3, "disagree": 0}, "mean_difference": 0.1, "mean_absolute_difference_as_percent_of_the_mean_size": 40.5, "mean_absolute_difference_in_changes_between_members_as_percent_of_their_mean_size": 5.4}, "rev-vdW-DF2 against r²SCAN+rVV10": {"on_each_member's_sign": {"agree": 2, "disagree": 0, "too_close_to_tell": 1}, "on_each_pair's_order": {"agree": 3, "disagree": 0}, "mean_difference": 0.107, "mean_absolute_difference_as_percent_of_the_mean_size": 43.2, "mean_absolute_difference_in_changes_between_members_as_percent_of_their_mean_size": 14.3}}}]}